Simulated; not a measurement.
{"formula": "NbSe2", "space_group": "P6_3mc", "property": "band gap", "method": {"name": "HSE06, without phonons or spin–orbit coupling", "program": "dft", "known_error": "In our tests HSE06 left no gap in two magnets that are measured to have one of about 1 eV or more."}, "notes": ["The calculation keeps the crystal's symmetry, so it could miss a gap that needs orbitals or charges to order, or atoms to pair.", "Spin–orbit coupling, which is left out, can open a gap in a partly filled 4d or 5d shell.", "An atomic sphere holds only a third to three quarters of a 4d or 5d ion's spin.", "The remaining notes are on the crystal's structure and ground state.", "r²SCAN+rVV10 can give a metal moments that are too large, or that the real one lacks, and can choose the wrong order."], "caution": "The crystal's structure or ground state is in some doubt; see the notes after the results.", "values": {"band_gap_eV": 0.0, "sizes_of_the_largest_moments_within_atomic_spheres_μB": {"Nb": 0.61}}, "measured": ["Measured on NbSe2 (2H, P63/mmc): band gap 0 eV (a metal, no gap)."], "structure": {"cell": {"a": 3.474, "c": 25.715}, "sites": [["Nb", "2b", "1/3", "2/3", 0], ["Nb", "2b", "1/3", "2/3", 0.2487], ["Se", "2a", 0, 0, 0.0646], ["Se", "2a", 0, 0, 0.435], ["Se", "2b", "1/3", "2/3", 0.684], ["Se", "2b", "1/3", "2/3", 0.8137]], "relaxed_in": "r²SCAN+rVV10", "starting_structure": "a calculated one from the Alexandria database"}, "ground_state": {"method": "r²SCAN+rVV10", "program": "dft", "energy_above_hull_meV_per_atom": 0, "band_gap_eV": 0.0, "magnetic_order": "ferromagnetic", "kind_of_order_is_decided_in_this_method": false}, "notes_on_the_results": {"notes": ["It isn't counted as a half-metal in HSE06: the minority spin has a gap of 0.55 eV, but the Fermi level lies at or beyond its upper edge.", "The remaining notes are on the crystal's structure and ground state.", "The crystal's relaxation moved far from the starting structure.", "The crystal's relaxation began in space group C222_1 with 12 atoms in the primitive cell, and didn't keep that symmetry, though it ended within 0.03 Å of some that it had lacked.", "The magnetic order is undecided, since the lowest states are too close to rank with confidence."]}, "run_times": {"this_property": ["HSE06 single point with band energies, 2 runs (12 atoms, 64 k-points, bands at 11 k-points, spin-polarised): 3.7 to 3.9 min each on 16 vCPUs (AMD EPYC).", "PBEsol+U single point, 6 runs (12 atoms, 25 k-points, spin-polarised): 9 to 24 s each on 4 vCPUs (AMD EPYC), summing to 1.7 min.", "PBEsol+U search for the lowest filling of the orbitals (12 atoms, 25 k-points, spin-polarised, light settings): 61 s on 4 vCPUs (AMD EPYC).", "Together these used 2.2 vCPU-hours."]}}